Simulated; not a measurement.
{"formula": "Ta2Cr2C3", "space_group": "C2/m", "property": "relaxed structure and formation energy", "method": {"name": "r²SCAN", "program": "dft", "known_error": "On magnetic metals in our tests, it missed measured formation enthalpies by 0.08 eV per atom and volumes by 2% on average. Its competing phases and elements may have used any of our builds. Put on one zero, their energies agreed within 0.13 meV per atom in nine of ten, but about one magnetic run in fifty ended in another state."}, "notes": ["A learned potential took the relaxation's first steps, and DFT finished it. No distortion of lower symmetry was looked for, except any that an order of spins or orbitals brings, so the crystal may be unstable against one.", "The values with spin–orbit coupling rest on a further run, with no atom moved and the spins started along c. All the others leave it out.", "The hull is built from a list of measured and predicted phases of these elements, in the same method. Most of those were relaxed by a learned potential and then loosely by DFT, which in a few left the potential's cell as it was.", "In our tests the cohesive energies of 22 transition metals missed by 0.4 eV per atom on average, and a compound carries its elements' errors in proportion.", "The states at the Fermi level are averaged over about 0.1 eV.", "A label such as C1 counts that element's sites, in the structure's order.", "The formation energy is relative to bcc Ta, antiferromagnetic bcc Cr and graphite.", "Our list of phases has no other structure of this formula, so none was compared.", "r²SCAN puts the magnetic metals Cr, Fe and Co too low in energy beside many of their compounds, so one that has been made can seem unstable, most of all where that element is among its competing phases. In our tests, the formation energies of CoSb, Co₂P, Zr₂Co, HfCo₂, FeGe, FeSi and Cr₃Si lay about 0.1 to 0.2 eV per atom above measured ones, but those of Pt's alloys with Cr or Fe (CrPt₃, FePt, FePt₃ and Fe₃Pt) lay about as far below.", "r²SCAN can give a metal moments that are too large, or that the real one lacks, and can choose the wrong order."], "structure": {"cell": {"a": 10.331, "b": 3.061, "c": 5.143, "beta": 107.78}, "sites": [["Ta", "4i", 0.3868, 0, 0.1512], ["Cr", "4i", 0.1531, 0, 0.3461], ["C", "2a", 0, 0, 0], ["C", "4i", 0.2439, 0, 0.7455]], "relaxed_in": "r²SCAN", "before_relaxation": {"source": "a calculated one from the Alexandria database", "space_group": "C2/m", "cell": {"a": 10.374, "b": 3.037, "c": 5.173, "beta": 109.14}, "sites": [["Ta", "4i", 0.3887, 0, 0.1607], ["Cr", "4i", 0.1558, 0, 0.3414], ["C", "2a", 0, 0, 0], ["C", "4i", 0.2428, 0, 0.7454]]}}, "values": {"formation_energy_eV_per_atom": -0.396, "energy_above_hull_meV_per_atom": 0, "cohesive_energy_eV_per_atom": 6.93, "band_gap_eV": 0.0, "states_at_fermi_level_per_eV_per_atom": 0.35, "unenhanced_sommerfeld_coefficient_mJ_per_K2_per_mol_of_atoms": 0.82, "density_g_per_cm3": 10.76, "volume_Å3_per_atom": 11.06, "magnetic_order": "antiferromagnetic", "kind_of_order_is_decided_in_this_method": true, "net_moment_μB_per_formula_unit": 0.0, "formation_energy_with_spin_orbit_eV_per_atom": -0.394, "band_gap_with_spin_orbit_eV": 0.0, "states_at_fermi_level_with_spin_orbit_per_eV_per_atom": 0.35, "dimensions_of_bonding": 3, "is_polar": false, "nearest_neighbours_Å": {"Cr–C": 1.98, "Ta–C": 2.16}, "neighbours": {"Ta": "5 C (1 at 2.16 and 4 at 2.21 Å), 7 Cr at 2.88 to 3.14 Å and 6 Ta (5 at 3.06 to 3.18 and 1 at 3.64 Å)", "Cr": "4 C (1 at 1.98, 1 at 1.99 and 2 at 2.00 Å), 4 Cr (2 at 2.63 and 2 at 3.06 Å) and 7 Ta at 2.88 to 3.14 Å", "C1": "2 Cr at 1.99 Å (180° apart) and 4 Ta at 2.21 Å", "C2": "3 Cr (1 at 1.98 and 2 at 2.00 Å) and 3 Ta (1 at 2.16 and 2 at 2.21 Å)"}, "lowest_mixture_of_other_formulas": [{"formula": "TaC", "space_group": "Fm-3m", "share_of_atoms": 0.571, "formation_energy_eV_per_atom": -0.688, "structure_is_from": "the Materials Project"}, {"formula": "Cr3C2", "space_group": "Pnma", "share_of_atoms": 0.357, "formation_energy_eV_per_atom": -0.004, "structure_is_from": "the Materials Project"}, {"formula": "Cr", "share_of_atoms": 0.071}], "energy_above_that_mixture_meV_per_atom": -1}, "notes_on_the_results": {"notes": ["Through its 5 C, Ta shares edges with 5 Ta and 3 Cr, and corners with 2 Ta (Ta–C–Ta 180°) and 7 Cr. Through its 4 C, Cr shares edges with 3 Ta and 2 Cr, and corners with 7 Ta and 3 Cr (Cr–C–Cr 100 to 180°).", "The relaxed crystal is itself among the listed phases, one from Alexandria."]}, "run_times": {"relaxation_and_ground_state": ["The learned potential PET-OMat, first guess at the structure, which DFT may not use (7 atoms): 8 s on 4 vCPUs (Intel Xeon).", "r²SCAN single point, 20 runs: from 5 s (7 atoms, 135 k-points, spin-polarised) to 55 s (14 atoms, 216 k-points, spin-polarised, light settings) on 4 vCPUs, summing to 8.3 min.", "r²SCAN single point, 5 runs (spin-polarised): from 5 s (14 atoms, 216 k-points, light settings) to 36 s (14 atoms, 640 k-points) on 16 vCPUs, summing to 92 s.", "r²SCAN relaxation, 2 runs (spin-polarised): 12 s (7 atoms, 540 k-points, 7 steps) and 20 s (14 atoms, 240 k-points, 6 steps) on 16 vCPUs (AMD EPYC).", "r²SCAN relaxation (14 atoms, 252 k-points, spin-polarised, 6 steps): 5 s on one H100 GPU.", "r²SCAN relaxation (14 atoms, 240 k-points, spin-polarised, 6 steps): 69 s on 4 vCPUs (Intel Xeon Platinum 8375C).", "r²SCAN single point with band energies (14 atoms, 640 k-points, bands at 386 k-points, spin-polarised): 4 s on one H100 GPU.", "r²SCAN single point with density of states (14 atoms, 135 k-points, 1,080-point k-mesh for the density of states, spin-polarised): 34 s on 4 vCPUs (Intel Xeon 6975P-C).", "r²SCAN+SOC single point with density of states (14 atoms, 135 k-points, 1,080-point k-mesh for the density of states): 2.8 min on 16 vCPUs (AMD EPYC).", "Together these used 2.0 vCPU-hours and 8 s of an H100."]}}